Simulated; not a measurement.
{"what": "The least recoil energy that knocks Cl off a surface, as in sputtering and in the ion step of plasma atomic layer etching", "surface": "bare W(110), then modified (added Cl: 1 in the cell, or 1.2 per nm²)", "kick": "It's given to the Cl atom, along the outward normal.", "series": "Other records change the material, its ending, the modifier, its coverage, the kicked atoms or the angle.", "method": "Born–Oppenheimer molecular dynamics in plane-wave PAW DFT, with r²SCAN in VASP, a cutoff of 400 eV and no dipole correction. It has a shifted 2×2 mesh, Gaussian smearing of 0.2 eV, whose free energy it follows, and the PAW files Cl and W.", "search": "The kicked atoms are given one common velocity, and the rest start still, at 0 K. Velocity Verlet moves them on VASP's forces, with no thermostat and a time step that keeps each move under about 0.1 Å. As bonds stretch, the electrons are solved again from spin-polarised starts, and a lower state is taken. A trial near the threshold then goes back to about where that state became the lower. The energy that it still gains is added to the outward motion of the kicked atoms and their ligands. A trial ends once the leading atom has turned back, or has come clear, with whatever it carries, by 2.5 Å more than the covalent radii's sum and at least 4 Å, or by 0.8 Å less once it's over the whole slab and pulled by under 0.2 eV/Å. One that does neither in 1.6 ps or 700 steps, or that nears the slab's next image, counts as not leaving. One that is clear counts as leaving if it has energy to spare. That is its kinetic energy along the normal, less the binding that remains and the numerical drift of the total energy, of which a hot molecule, or one with atoms that weren't kicked, is charged only its rise's share. The binding comes from the slab and the fragment calculated apart, each neutral and as it stands. Kicks are tried until one that takes it off and one that doesn't lie within 6%. That assumes that a stronger kick never does less, which can fail where the atom runs into others or can take them with it. Where that seemed likely, a weaker kick was tried too.", "limits": "This is one site and one direction, and counts only the first flight. What leaves is taken to be neutral, and the electrons stay in their lowest state that was found. Their total spin is free to change, which a real flight may be too quick for, and would then cost more. There are no vibrations, which would spread the threshold, and no spin–orbit coupling, which would lower it for a heavy open-shell atom. It isn't the ion energy at which sputtering begins, since an ion passes on only part of its energy, and that has to be turned outwards.", "check_against_measurements": "Three thresholds in r²SCAN were checked against electron-beam damage. A threshold's largest part is the energy to free an atom, which was checked by 24 elements' cohesive energies, without zero-point or spin–orbit terms. In r²SCAN those are a mean of 0.36 eV (6%) off, and the differences between elements 0.51 eV (25%), of which 94% have the right sign. The three thresholds meet the marks that were set beforehand, but those differences miss theirs, of 20%, so a comparison between elemental solids is rough. Its bonds to other elements weren't checked.", "slab": "W₆₀Cl, over 85 Å². The slab was cut from the bulk crystal, with 5 atomic layers. The lowest 2 are held at the bulk's places. The modified layer is the lowest, in r²SCAN+rVV10 in our DFT code, of those that learned potentials proposed after 6,798 trial structures. A plasma leaves a layer that is less ordered, and often thicker. Its lattice is r²SCAN+rVV10's, from our DFT code. Its free atoms were relaxed in r²SCAN in VASP, to a largest force of 0.03 eV/Å.", "threshold_in_r²SCAN": {"eV": 4.32, "between_eV": [4.199, 4.43], "found": "where the spare energy vanishes, by interpolation", "the_Cl_leaves_just_above_it_as": "Cl", "ratio_to_the_frozen_removal_energy": 1.01}, "the_kicked_atoms": {"about": "In r²SCAN, before the kick. Bonds are judged by distance, up to 1.25 times the covalent radii's sum, but none is counted between a compound's cations, and only one for an H on a non-metal. Bader's charges scatter by about 0.1 e between like atoms.", "kicked_mass_Da": 35.5, "depth_of_the_Cl_under_the_highest_atom_Å": 0.0, "bonds_to_the_rest_Å": {"Cl–W": [2.49, 2.58, 2.6]}, "Bader_charges_e": {"the_kicked_Cl": -0.6, "mean_of_the_atoms_that_hold_it": {"W": 0.1}}}, "frozen_removal_energy": {"about": "The energy to take the kicked atoms far away with every atom frozen, theirs and the slab's, as single points on the r²SCAN structure. The slab and the free atoms are each neutral, and each the lowest that a few starting spins led to. The other methods start from r²SCAN's electronic states, and only rVV10 has long-range dispersion. Nothing relaxes, so it's more than a desorption energy.", "eV": {"r²SCAN": 4.26, "r²SCAN+rVV10": 4.43, "PBEsol": 4.59, "RPBE": 3.73}, "the_methods": "agree that it costs energy", "spread_eV": 0.86, "spread_%_of_r²SCAN's": 20.3, "moments_in_r²SCAN_μB": {"free Cl": 1, "the slab that is left": 0.04}}, "trials_in_r²SCAN": [{"kick_eV": 4.199, "outcome": "Cl comes clear, but would fall back", "after_fs": 123, "steps_calculated": 38, "highest_rise_Å": 3.14, "kinetic_energy_along_the_normal_eV": 0.34, "binding_that_remains_eV": 0.5, "spare_eV": -0.12, "gained_by_changes_of_spin_state_eV": 0.01, "drift_of_the_total_energy_%_of_the_kick": -0.9}, {"kick_eV": 4.43, "outcome": "Cl leaves", "after_fs": 108, "steps_calculated": 36, "highest_rise_Å": 3.13, "kinetic_energy_along_the_normal_eV": 0.59, "binding_that_remains_eV": 0.5, "spare_eV": 0.12, "gained_by_changes_of_spin_state_eV": 0.03, "drift_of_the_total_energy_%_of_the_kick": -0.6}, {"kick_eV": 6.26, "outcome": "Cl leaves", "after_fs": 62, "steps_calculated": 32, "highest_rise_Å": 2.84, "kinetic_energy_along_the_normal_eV": 2.55, "binding_that_remains_eV": 0.58, "spare_eV": 1.97, "gained_by_changes_of_spin_state_eV": 0.01, "drift_of_the_total_energy_%_of_the_kick": 0.0}], "the_slowest_flight_that_left": {"about": "In r²SCAN, after the kick of 4.43 eV. The rise, the kinetic energy and the pull are along the normal, for the centre of mass of the kicked atoms with any ligands that hung on them, less any that have broken away. Their moment is that within the PAW spheres, which hold only part of it.", "columns": ["fs", "rise_Å", "kinetic_energy_eV", "the_cell's_potential_energy_eV", "pull_back_eV_per_Å", "moment_μB"], "rows": [[10.55, 0.5, 3.79, 0.63, 1.98, 0.0], [23.26, 1.04, 2.71, 1.69, 1.93, 0.0], [38.57, 1.57, 1.79, 2.58, 1.48, 0.0], [54.12, 2.01, 1.22, 3.12, 1.06, 0.0], [77.09, 2.54, 0.79, 3.54, 0.6, 0.0], [103.72, 3.05, 0.61, 3.73, 0.25, 0.37]], "hardest_pull_eV_per_Å": 2.08, "at_a_rise_of_Å": 0.77, "as_Cl_comes_clear": {"angle_from_the_normal_deg": 5, "kinetic_energy_of_its_sideways_motion_eV": 0.0, "kinetic_energy_of_the_slab_eV": 0.05, "largest_move_of_an_atom_of_the_slab_Å": 0.13}}, "least_energy_of_a_particle_that_could_give_the_kick": {"about": "By the kinematics of one elastic head-on collision, from the r²SCAN threshold. They hold only for one direct hit from behind the atom, as by an electron that has crossed a thin foil, and aren't thresholds for a plasma's ions.", "an_ion_eV": {"He": 11.8, "Ne": 4.67, "Ar": 4.33, "Kr": 5.16, "Xe": 6.44}, "an_electron_keV": 65.5}, "tests_of_the_method": {"The frozen removal energy in r²SCAN on a shifted 4×4 mesh": {"eV": 4.25, "difference_eV": 0.0, "difference_%": -0.1}}, "structure": {"about": "In Å, with atoms counted from 0.", "cell": [[10.485, 0.0, 0.0], [-3.813, 8.088, 0.0], [0.0, 0.0, 24.8]], "symbols": ["W", "W", "W", "W", "W", "W", "W", "W", "W", "W", "W", "W", "W", "W", "W", "W", "W", "W", "W", "W", "W", "W", "W", "W", "W", "W", "W", "W", "W", "W", "W", "W", "W", "W", "W", "W", "W", "W", "W", "W", "W", "W", "W", "W", "W", "W", "W", "W", "W", "W", "W", "W", "W", "W", "W", "W", "W", "W", "W", "W", "Cl"], "positions": [[-0.477, 4.718, 2.0], [0.0, 7.414, 2.0], [1.43, 0.674, 2.0], [1.906, 3.37, 2.0], [2.383, 6.066, 2.0], [4.289, 2.022, 2.0], [4.766, 4.718, 2.0], [5.242, 7.414, 2.0], [6.672, 0.674, 2.0], [7.149, 3.37, 2.0], [-2.86, 6.066, 2.0], [-0.953, 2.022, 2.0], [0.953, 5.392, 4.235], [5.242, 0.0, 4.235], [2.86, 1.348, 4.235], [3.336, 4.044, 4.235], [3.813, 6.74, 4.235], [5.719, 2.696, 4.235], [6.196, 5.392, 4.235], [0.0, 0.0, 4.235], [8.102, 1.348, 4.235], [-1.906, 4.044, 4.235], [-1.43, 6.74, 4.235], [0.477, 2.696, 4.235], [2.384, 6.066, 6.473], [6.674, 0.67, 6.471], [4.292, 2.022, 6.471], [4.765, 4.719, 6.467], [5.242, 7.413, 6.473], [7.149, 3.368, 6.469], [-2.86, 6.065, 6.462], [1.431, 0.675, 6.464], [-0.953, 2.022, 6.464], [-0.477, 4.72, 6.464], [0.0, 7.415, 6.464], [1.907, 3.37, 6.463], [3.814, 6.74, 8.72], [8.105, 1.341, 8.715], [5.723, 2.69, 8.699], [6.199, 5.394, 8.706], [0.014, -0.001, 8.693], [-1.908, 4.044, 8.695], [-1.429, 6.74, 8.699], [2.863, 1.351, 8.696], [0.476, 2.695, 8.698], [0.947, 5.379, 8.694], [5.246, -0.009, 8.718], [3.33, 4.046, 8.707], [5.272, 7.388, 10.88], [-0.942, 2.038, 10.83], [7.162, 3.356, 10.854], [-2.878, 6.061, 10.848], [1.417, 0.678, 10.831], [-0.463, 4.724, 10.839], [-0.02, 7.403, 10.833], [4.289, 1.999, 10.851], [1.918, 3.387, 10.852], [2.395, 6.039, 10.886], [6.644, 0.729, 10.882], [4.79, 4.656, 10.836], [7.32, -0.71, 12.793]], "held_atoms": [0, 1, 2, 3, 4, 5, 6, 7, 8, 9, 10, 11, 12, 13, 14, 15, 16, 17, 18, 19, 20, 21, 22, 23], "kicked_atoms": [60], "direction_of_the_kick": [0, 0, 1], "moves_of_over_0.2_Å_by_the_end_of_the_trial_at_4.43_eV": {"Cl 60": [-0.07, 0.11, 3.13]}}, "run_times": ["r²SCAN relaxation in VASP (61 atoms): 1,212 s on 32 vCPUs (AMD EPYC).", "single point in VASP (r²SCAN), 7 runs (60 to 61 atoms): 229 to 970 s each on 32 vCPUs (AMD EPYC, Intel Xeon).", "single points of a free atom or molecule in VASP, in several spin states (r²SCAN) (1 atoms): 31 s on 16 vCPUs (AMD EPYC).", "a leg of a r²SCAN trajectory in VASP, 5 runs (61 atoms): 3,450 to 6,862 s each on 32 vCPUs (AMD EPYC, Intel Xeon).", "single points in VASP (r²SCAN, r²SCAN+rVV10, PBEsol, RPBE), 2 runs (60 to 61 atoms): 328 to 353 s each on 32 vCPUs (Intel Xeon).", "single points of a free atom or molecule in VASP, in several spin states (r²SCAN, r²SCAN+rVV10, PBEsol, RPBE) (1 atoms): 41 s on 16 vCPUs (AMD EPYC).", "r²SCAN single point in VASP, with Bader's charges by critic2 (61 atoms): 252 s on 32 vCPUs (Intel Xeon)."]}